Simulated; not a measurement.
{"formula": "Ba3Sr3Sb4As2", "space_group": "P-62m", "property": "refractive index and optical absorption", "method": {"name": "r²SCAN+rVV10 by independent particles, moved to HSE06's gap, without excitons, local fields, phonons or spin–orbit coupling", "program": "dft", "known_error": "In our tests on 54 crystals with direct gaps over 1.2 eV, it missed the refractive index measured below the gap by 3% on average, while Abbe numbers were about a quarter too high, and absorption near the edge was often only half the measured."}, "notes": ["Local fields, which are strong in a molecule or a molecular ion, would lower the index most along its bonds, and can halve the birefringence. If p, d or f levels of Sb form a band edge, spin–orbit coupling mixes them, which can brighten a weak or forbidden transition, though not one that parity forbids, and can shrink the spread between polarisations.", "The remaining notes are on the crystal's structure and ground state.", "With spin–orbit coupling a gap in r²SCAN+rVV10 is usually too narrow, so it needn't be nearer the real one than the gap without."], "caution": "Some of these results are doubtful; see the notes after them.", "values": {"refractive_index_at_long_wavelengths": 3.02, "electronic_permittivity": 9.47, "refractive_index_at_589_nm": 3.16, "refractive_index_at_589_nm_by_polarisation": {"across c": 2.93, "along c": 3.6}, "birefringence_at_long_wavelengths": 1.268, "birefringence_at_589_nm": 0.668, "abbe_number": null, "onset_of_direct_absorption_at_1_per_μm_eV": 1.43, "onset_above_band_gap_eV": 0.91, "onset_of_direct_absorption_at_10_per_μm_eV": 1.8, "direct_absorption_at_589_nm_per_μm": 38, "efficiency_of_an_ideal_solar_cell_0.5_μm_thick_by_direct_absorption_percent": 6.5}, "structure": {"cell": {"a": 8.854, "c": 6.619}, "sites": [["Ba", "3f", 0.298, 0, 0], ["Sr", "3g", 0.6628, 0, 0.5], ["Sb", "4h", "1/3", "2/3", 0.2247], ["As", "2e", 0, 0, 0.3119]], "relaxed_in": "r²SCAN+rVV10", "starting_structure": "a calculated one from the Open Quantum Materials Database"}, "ground_state": {"method": "r²SCAN+rVV10", "program": "dft", "energy_above_hull_meV_per_atom": 30, "magnetic_order": "none"}, "notes_on_the_results": {"notes": ["Every transition is moved up by 0.40 eV, which makes the least direct gap 1.28 eV, as in HSE06. The band gap in HSE06 is 0.52 eV, and without phonons nothing is absorbed between the two.", "The transition across r²SCAN+rVV10's least direct gap, at A, is forbidden or nearly so: its Kane energy 2|p|²/m is under 0.01 eV. The first transition at that point whose mean Kane energy is 1 eV or more lies 0.44 eV higher.", "Some polarisation reaches 1 per μm at 1.38 eV, and at 1.79 eV all of them do, a spread of 0.41 eV. By axis, it is first reached at 1.79 eV across c and 1.38 eV along c. In between, the strongest absorption falls back to 1.1 per μm, at 1.66 eV.", "Up to 8 eV, the mean ε₂, smoothed by 0.1 eV, has peaks of 18 at 2.0 eV and 10 at 3.9 eV.", "Light of 589 nm lies above the direct gap, so the index there is the real part of a complex one, which we haven't tested and which can change fast with the wavelength. The mean index doesn't rise from 656 nm to 486, where it is 4.52 and 2.61, so it has no Abbe number.", "The mean indices, the absorption, its onsets and the efficiency are from n and k averaged over the three principal polarisations, whose permittivities are the eigenvalues of the complex tensor. The electronic permittivity is the mean of those eigenvalues in the static limit, and so needn't be the mean index squared. At 589 nm the three polarisations have indices of 2.93, 2.93 and 3.60, and coefficients 4πk/λ of 5.2, 5.2 and 103 per μm. Where the polarisations differ much, a real film or powder can be far from their mean, depending on its grains' size and orientation. Strong transitions at lower photon energies push at least one polarisation's ε₁ near or below zero there. Local fields and those transitions' lifetimes would move and weaken that resonance, so the values at this wavelength are only rough.", "Sunlight (AM1.5G) offers 66.1 mA/cm² above the band gap of 0.52 eV, of which a film 500 nm thick on a mirror, with no reflection at its front, absorbs 29.2 by direct transitions. With only the radiative loss of a perfect absorber with that gap, a film's efficiency would be 6.5%. With so indirect a gap a real film also absorbs with a phonon's help, as silicon does, and could be far more efficient.", "Spin–orbit coupling, which is left out, narrows the least direct gap by 0.05 eV, and may move the onsets by as much. A solar cell's efficiency could be far from this one.", "The onsets share the error of HSE06's gap. In our tests on 27 semiconductors to which it gave under 1 eV, HSE06 missed the measured gap by 0.2 eV on average.", "The remaining notes are on the crystal's structure and ground state.", "In r²SCAN+rVV10, a gap as narrow as this crystal's is often half the real one, or less."]}, "run_times": {"this_property": ["HSE06 single point with band energies (12 atoms, 36 k-points, bands at 2 k-points): 36 s on 16 vCPUs (AMD EPYC).", "r²SCAN+rVV10 single point with independent-particle optics (12 atoms, 96 k-points, 181 bands, k·p interpolation between the k-points): 2.4 min on 4 vCPUs (AMD EPYC).", "r²SCAN+rVV10 single point with independent-particle optics (12 atoms, 96 k-points, 1 k-point for the optics, 51 empty bands): 64 s on 4 vCPUs (AMD EPYC).", "Together these used 23 vCPU-minutes."]}}